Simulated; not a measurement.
{"formula": "CuP4", "space_group": "P2_1/c", "property": "optical response and colour of a metal", "method": {"name": "r²SCAN", "program": "dft", "known_error": "In our tests on 21 metals, its reflectance near 633 nm missed the measured one by 4 percentage points in the median, but by 19 to 28 in copper, TiN and AuAl₂, and in an earlier test by 38 in VN."}, "notes": ["The spectrum is that of independent particles, without local fields or spin–orbit coupling. The free electrons' damping isn't calculated, but taken as 0.1 eV. The transitions between bands are smeared by 0.1 eV, and their lifetimes, which would smooth peaks and dips, are left out.", "A reflectance is a flat surface's at normal incidence, and the colour is that of its mirror reflection in daylight. They and ε are means over polarisations. The film is free-standing and has that mean ε, and the sunlight is AM1.5G. The sphere is far smaller than the wavelength, and a value for a range is a mean over photon energy. The dip is the lowest clear local minimum from 390 to 750 nm, and its place is only rough.", "r²SCAN puts the filled d bands of Cu too high, so any transitions from them begin too low, in a true metal by some tenths of an eV.", "The lowest plasmon is taken as the first energy at which ε₁ rises through zero with an ε₂ under 2, or under 5 if that zero is sharp."], "values": {"unscreened_plasma_energy_of_free_electrons_eV": 3.07, "least_unscreened_plasma_energy_over_polarisations_eV": 2.85, "polarisation_of_plasmon_and_onset": "in the direction in which the crystal conducts best", "lowest_plasmon_eV": null, "interband_onset_eV": null, "reflectance_percent": {"450 nm": 42, "550 nm": 38, "633 nm": 34, "650 nm": 33}, "permittivity_at_633_nm": {"ε1": 10, "ε2": 7.3}, "dip_in_reflectance": {"wavelength_nm": 720, "reflectance_percent": 30}, "interband_ε2": {"0.5 eV": 24, "0.75 eV": 20, "1 eV": 14, "1.25 eV": 12, "1.5 eV": 8.1, "2 eV": 7.4, "3 eV": 13, "5 eV": 14}, "colour_CIELAB": {"L*": 68, "a*": -3, "b*": -5, "C*": 6}, "sunlight_absorbed_by_an_opaque_piece_percent": 59, "daylight_through_a_10_nm_film_percent": 38, "width_of_hyperbolic_range_eV": 0.0, "absorption_of_a_small_sphere_in_water_um2_per_um3": {"400 to 700 nm": 9.3, "700 to 1350 nm": 8.5}, "mean_interband_ε2_from_800_to_2500_nm": 15}, "structure": {"cell": {"a": 4.9, "b": 4.916, "c": 7.048, "beta": 98.14}, "sites": [["Cu", "2a", 0, 0, 0], ["P", "4e", 0.2249, 0.1973, 0.7542], ["P", "4e", 0.3921, 0.6323, 0.0922]], "relaxed_in": "r²SCAN", "starting_structure": "a calculated one from the Alexandria database"}, "ground_state": {"method": "r²SCAN", "program": "dft", "energy_above_hull_meV_per_atom": 91, "magnetic_order": "none"}, "notes_on_the_results": {"notes": ["The free electrons' plasma energy is 3.07 eV (3.3 along b, 3.1 at 38° from a and 2.9 at 30° from c). The plasmon is given for light polarised in the direction in which the crystal conducts best. That polarisation's ε₁ first rises through zero at 1.04 eV, but with an ε₂ of 13 that is too damped to count as a plasmon. That polarisation has no plasmon up to 18 eV.", "Up to 8 eV, the mean ε₂ of the transitions between bands has local peaks of 14 at 2.8 eV and 14 at 5.0 eV. For light polarised in the direction in which the crystal conducts best, the ε₂ of the transitions between bands is already over 1 at 0.3 eV, the lowest energy that is looked at, so no onset is given.", "At 633 nm, depending on the polarisation, the reflectance runs from 30 to 36%, a contrast of 6 points.", "Between 0.5 and 5 eV, a small sphere of it in water absorbs with its most prominent peak at 1.36 eV, where its cross-section for each volume is 11 μm² per μm³ and ε is 0.12 + 8.2i for the polarisation that absorbs most. By 5 eV that cross-section has risen further, to 31. The sphere's plasmon needs ε₁ near −3.5 and a small ε₂.", "From 5.19 eV to 6.10 eV, ε₁ is negative for one polarisation and positive for another, and that is the widest of several such stretches. But to count as hyperbolic it has to be larger in size than ε₂ in both, and no such range is 0.05 eV wide. Within that stretch it comes nearest at 5.51 eV, where ε is −1.4 + 13i at 23° from a and 1.5 + 14i along b."]}, "run_times": {"this_property": ["r²SCAN single point with independent-particle optics (10 atoms, 350 k-points, 175-point k-mesh for the optics, 91 bands, k·p interpolation between the k-points): 53 s on 4 vCPUs (Intel Xeon)."]}}